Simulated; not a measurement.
{"formula": "MnPd14Ag", "space_group": "P4/mmm", "property": "relaxed structure and formation energy", "method": {"name": "r²SCAN", "program": "dft", "known_error": "On magnetic metals in our tests, it missed measured formation enthalpies by 0.08 eV per atom and volumes by 2% on average. Its competing phases and elements may have used any of our builds. Put on one zero, their energies agreed within 0.13 meV per atom in nine of ten, but about one magnetic run in fifty ended in another state."}, "notes": ["A learned potential took the relaxation's first steps, and DFT finished it. No distortion of lower symmetry was looked for, except any that an order of spins or orbitals brings, so the crystal may be unstable against one.", "The hull is built from a list of measured and predicted phases of these elements, in the same method. Most of those were relaxed by a learned potential and then loosely by DFT, which in a few left the potential's cell as it was.", "In our tests the cohesive energies of 22 transition metals missed by 0.4 eV per atom on average, and a compound carries its elements' errors in proportion.", "The states at the Fermi level are averaged over about 0.1 eV.", "A label such as Pd1 counts that element's sites, in the structure's order.", "The formation energy is relative to antiferromagnetic δ-Mn (lower in r²SCAN than its usual form), fcc Pd (ferromagnetic in r²SCAN, unlike the real metal; the moments lower that metal by about 10 meV per Pd atom) and fcc Ag.", "Our list of phases has no other structure of this formula, so none was compared.", "r²SCAN can give a metal moments that are too large, or that the real one lacks, and can choose the wrong order."], "values": {"formation_energy_eV_per_atom": -0.101, "energy_above_hull_meV_per_atom": 7, "cohesive_energy_eV_per_atom": 4.07, "band_gap_eV": 0.0, "states_at_fermi_level_per_eV_per_atom": 1.06, "unenhanced_sommerfeld_coefficient_mJ_per_K2_per_mol_of_atoms": 2.5, "density_g_per_cm3": 11.39, "volume_Å3_per_atom": 15.06, "magnetic_order": "ferromagnetic", "kind_of_order_is_decided_in_this_method": true, "net_moment_μB_per_formula_unit": 8.53, "dimensions_of_bonding": 3, "is_polar": false, "nearest_neighbours_Å": {"Pd–Pd": 2.74, "Mn–Pd": 2.76, "Pd–Ag": 2.77}, "neighbours": {"Mn": "12 Pd (8 at 2.76 and 4 at 2.77 Å) [cuboctahedron]", "Pd1, Pd2 and Pd3": "12 Pd at 2.77 to 2.79 Å [cuboctahedron]", "Pd4": "2 Mn at 2.77 Å, 2 Ag at 2.77 Å and 8 Pd at 2.77 Å [cuboctahedron]", "Pd5": "10 Pd at 2.74 to 2.79 Å, 1 Mn at 2.76 Å and 1 Ag at 2.78 Å [cuboctahedron]", "Ag": "12 Pd (4 at 2.77 and 8 at 2.78 Å) [cuboctahedron]"}, "shortest_distances_of_other_pairs_Å": {"Mn–Ag": 3.91}, "lowest_mixture_of_other_formulas": [{"formula": "MnPd10", "space_group": "C2/m", "share_of_atoms": 0.688, "formation_energy_eV_per_atom": -0.144, "structure_is_by_analogy": true}, {"formula": "Pd", "share_of_atoms": 0.188}, {"formula": "PdAg", "space_group": "R-3m", "share_of_atoms": 0.125, "formation_energy_eV_per_atom": -0.076, "structure_is_from": "the Materials Project"}], "energy_above_that_mixture_meV_per_atom": 7}, "structure": {"cell": {"a": 5.535, "c": 7.866}, "sites": [["Mn", "1a", 0, 0, 0], ["Pd", "1b", 0, 0, 0.5], ["Pd", "1d", 0.5, 0.5, 0.5], ["Pd", "2e", 0, 0.5, 0.5], ["Pd", "2f", 0, 0.5, 0], ["Pd", "8r", 0.2476, 0.2476, 0.2491], ["Ag", "1c", 0.5, 0.5, 0]], "relaxed_in": "r²SCAN", "before_relaxation": {"source": "a calculated one from the Alexandria database", "space_group": "P4/mmm", "cell": {"a": 5.588, "c": 7.925}, "sites": [["Mn", "1a", 0, 0, 0], ["Pd", "1b", 0, 0, 0.5], ["Pd", "1d", 0.5, 0.5, 0.5], ["Pd", "2e", 0, 0.5, 0.5], ["Pd", "2f", 0, 0.5, 0], ["Pd", "8r", 0.2472, 0.2472, 0.2488], ["Ag", "1c", 0.5, 0.5, 0]]}}, "run_times": {"relaxation_and_ground_state": ["The learned potential PET-OMat, first guess at the structure, which DFT may not use (16 atoms): 9 s on 4 vCPUs (AMD EPYC).", "r²SCAN single point, 3 runs (16 atoms, spin-polarised): from 20 s (36 k-points) to 28 s (192 k-points, light settings) on 4 vCPUs, summing to 76 s.", "r²SCAN single point, 12 runs (spin-polarised): from 8 s (16 atoms, 245 k-points, light settings) to 89 s (64 atoms, 50 k-points, light settings) on 16 vCPUs, summing to 6.3 min.", "r²SCAN relaxation, 2 runs (spin-polarised): 34 s (16 atoms, 150 k-points, 5 steps) and 72 s (32 atoms, 324 k-points, 4 steps) on 16 vCPUs.", "r²SCAN single point with band energies (16 atoms, 864 k-points, bands at 100 k-points, spin-polarised): 41 s on 16 vCPUs (AMD EPYC).", "Together these used 2.4 vCPU-hours."]}}